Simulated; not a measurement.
{"formula": "K4AgCd3F12", "space_group": "Im-3m", "property": "magnetic ground state among collinear orders", "method": {"name": "r²SCAN", "program": "dft", "known_error": "On insulators without a U in our tests, it told rightly whether a magnet has a net moment or is an antiferromagnet in 124 of 135, missed measured ordered moments by 0.4 μB on average, and gave an order to 9 of 22 that really have none. Its competing phases and elements may have used any of our builds. Put on one zero, their energies agreed within 0.13 meV per atom in nine of ten, but about one magnetic run in fifty ended in another state."}, "notes": ["The moments are spins alone, and a site's is that within a sphere whose radius is about 0.4 of its atom's shortest bond.", "A label such as F2 counts that element's sites, in the structure's order."], "caution": "Some of these results are doubtful; see the notes after them.", "values": {"magnetic_order": "antiferromagnetic", "kind_of_order_is_decided_in_this_method": true, "net_moment_μB_per_formula_unit": 0.0, "site_moments_μB": {"Ag": [0.57, -0.57], "F2": [0.1, -0.1, 0.03, -0.03]}, "list_of_orders_from_another_structure_or_filling": [{"order": "the ground state's order (spins opposed in half of the Ag–Ag pairs at 7.59 Å)", "energy_meV_per_magnetic_atom": -3.3}, {"order": "spins opposed in all of the Ag–Ag pairs at 7.59 Å", "energy_meV_per_magnetic_atom": -0.2}, {"order": "parallel spins", "energy_meV_per_magnetic_atom": 0}]}, "structure": {"cell": {"a": 8.759}, "sites": [["K", "8c", 0.25, 0.25, 0.25], ["Ag", "2a", 0, 0, 0], ["Cd", "6b", 0, 0.5, 0.5], ["F", "12d", 0.25, 0, 0.5], ["F", "12e", 0.2499, 0, 0]], "relaxed_in": "r²SCAN", "starting_structure": "a calculated one from the Alexandria database"}, "ground_state": {"method": "r²SCAN", "program": "dft", "energy_above_hull_meV_per_atom": 42}, "notes_on_the_results": {"notes": ["By their coarse meshes of k-points, the list's energies can be several meV off.", "The runs in the list of orders had another structure, spin state or filling of the orbitals than the ground state, so their energies don't measure the coupling of its spins.", "Spins are opposed in half of the Ag–Ag pairs at 7.59 Å and in 2/3 at 8.76 Å. The spins form alternating (110) layers, 6.2 Å apart. With its spins parallel, the net moment is 1.00 μB per formula unit, which counts the spin outside the spheres too.", "This is the lowest state found from 12 collinear starts. The list's distances and energies, per Ag, are from rougher runs with fewer k-points, on one structure close to the final one. With the two compared states relaxed and with the full k-points, this state lies 3.4 meV per Ag below parallel spins.", "Parallel spins gain 89 meV per Ag on leaving the crystal's symmetry, under which the electrons share a degenerate level's orbitals equally. That comes from filling some of those orbitals rather than others, together with the distortion, and mostly from the filling if the atoms hardly move. The comparison of the orders allows for it.", "A distortion to a lower symmetry strains the crystal by up to 1.4% and shifts atoms by up to 0.08 Å, which is averaged out in the structure that is given. Before that averaging, Ag has 6 F (2 at 2.08 and 4 at 2.24 Å).", "Without a U, the gap in r²SCAN of a compound with moments on an open d shell can be several times too narrow."]}}